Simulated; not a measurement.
{"formula": "Mn3PtO8", "space_group": "R-3m", "property": "Bader charges", "method": {"name": "r²SCAN+U+rVV10 (U = 1.7 eV on Mn), with Bader's analysis of the density", "program": "our DFT code", "known_error": "In our tests on over 100 crystals, our DFT code's and VASP's mean charges of an element differed by 0.01 e in the median, and by about 0.3 e at most, in perchlorates, where our DFT code's match a calculation with all the electrons."}, "notes": ["Sites are numbered by element in the order of the structure's list, and are given only where an element's atoms differ by 0.05 e or more.", "A Bader charge is not an oxidation state: in a salt it's usually smaller, and in an alloy it also counts how the atoms share the space.", "Our own script averages the atoms' charges, and gives any maximum of the density on a bond between two like atoms of a non-metal or metalloid to those atoms.", "The values leave out spin–orbit coupling.", "The remaining notes are on the crystal's structure and ground state.", "In our tests on oxides, the gap in r²SCAN with a U missed measured ones by 0.5 eV on average, and was about as often too wide as too narrow.", "With spin–orbit coupling a gap in r²SCAN+U+rVV10 is usually too narrow, so it needn't be nearer the real one than the gap without.", "r²SCAN+U+rVV10 can choose the wrong magnetic order, or give one to a crystal that really has none."], "caution": "The crystal's structure or ground state is in some doubt; see the notes after the results.", "values": {"mean_charges_e": {"Mn": 1.99, "Pt": 1.62, "O": -0.95}, "charges_of_unlike_sites_e": {"O1": -1.0, "O2": -0.93}, "mean_basin_volumes_Å3": {"Mn": 6.9, "Pt": 12.6, "O": 12.1}}, "structure": {"cell": {"a": 5.857, "c": 13.121}, "sites": [["Mn", "9d", 0.5, 0, 0.5], ["Pt", "3b", 0, 0, 0.5], ["O", "6c", 0, 0, 0.2385], ["O", "18h", 0.1597, 0.8403, 0.0939]], "relaxed_in": "r²SCAN+U+rVV10 (U = 1.7 eV on Mn)", "starting_structure": "a calculated one from the Alexandria database"}, "ground_state": {"method": "r²SCAN+U+rVV10", "program": "our DFT code", "energy_above_hull_meV_per_atom": 98, "magnetic_order": "ferromagnetic", "kind_of_order_is_decided_in_this_method": false}, "notes_on_the_results": {"notes": ["The remaining notes are on the crystal's structure and ground state.", "The magnetic order is undecided, since the lowest states are too close to rank with confidence.", "The gap depends on the order: in r²SCAN+U+rVV10 and on the same k-points, another state, with opposed spins and no net moment, has a gap that is 0.33 eV wider."]}, "run_times": {"this_property": ["Our DFT code, r²SCAN+U+rVV10 single point with Bader charges (12 atoms, 400 k-points, spin-polarised): 24 s on 16 vCPUs (AMD EPYC)."]}}